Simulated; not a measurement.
{"formula": "YSc3O6", "space_group": "P2_1/m", "property": "lattice thermal conductivity", "of": {"temperature_K": 600}, "method": {"name": "the phonons' Boltzmann equation with three-phonon, four-phonon and isotope scattering, and wave-like tunnelling between branches, on forces from r²SCAN", "program": "The DFT code, phono3py 4.13 and FourPhonon 1.3, with our own scripts for the force constants", "known_error": "In our test of r²SCAN near 300 K on 44 crystals that are bonded in three dimensions, it lay typically 13% above single crystals' measured values and 50% above polycrystals', and one in ten was off by a factor of 2."}, "notes": ["The crystal is taken as perfectly ordered, and any mixing of its elements on one kind of site, as in a solid solution, would usually lower the conductivity, and greatly if their masses differ widely.", "The conductivity is a mean over directions, for the perfect lattice as it is at 0 K, whether or not that survives to this temperature.", "The force constants were fitted to the forces in 70 randomly displaced supercells, with Born charges found by perturbation theory with r²SCAN.", "The strongest bonds set the cubic forces' share, which says little of a loosely held atom.", "The carriers' medians are weighted by the heat that each mode carries, and that of the free path needn't be the product of the other two. These medians follow whichever modes still carry the heat, so more scattering can raise them.", "Branches are counted from the lowest at each wavevector.", "The phonons' mesh has 325 wavevectors, and a listed mode's share of the heat is that of all its equivalent wavevectors together. The modes nearest Γ also stand for the longer waves that the mesh misses, so their shares, and those of the lowest frequencies, depend on the mesh.", "Tunnelling between branches is in the conductivity, and is left out of the shares of the heat and of the medians.", "The grains' walls are taken to scatter every phonon. The values by axis within one grain have the bulk crystal's tunnelling.", "An element's sites are numbered in the order in which the structure lists them.", "Wavevectors q are in the reciprocal axes of the conventional cell.", "The remaining notes are on the crystal's structure and ground state.", "The gap in r²SCAN is typically 20 to 30% too narrow, by our tests."], "structure": {"cell": {"a": 8.65, "b": 3.183, "c": 8.791, "beta": 108.04}, "sites": [["Y", "2e", 0.0567, 0.25, 0.1948], ["Sc", "2e", 0.1676, 0.25, 0.5907], ["Sc", "2e", 0.4519, 0.25, 0.3308], ["Sc", "2e", 0.677, 0.25, 0.0091], ["O", "2e", 0.1179, 0.25, 0.9559], ["O", "2e", 0.3975, 0.25, 0.5584], ["O", "2e", 0.465, 0.25, 0.102], ["O", "2e", 0.7219, 0.25, 0.7703], ["O", "2e", 0.7949, 0.25, 0.2573], ["O", "2e", 0.9243, 0.25, 0.5924]], "relaxed_in": "r²SCAN", "starting_structure": "a calculated one from the Alexandria database"}, "values": {"conductivity_W_per_m_K": 3.7, "conductivity_by_axis_W_per_m_K": {"a": 2.9, "b": 4.8, "c": 3.3}, "principal_conductivities_W_per_m_K": [2.9, 3.5, 4.8], "isotopically_pure_conductivity_W_per_m_K": 3.7, "conductivity_in_100_nm_grains_W_per_m_K": 3.3, "conductivity_by_axis_within_one_100_nm_grain_W_per_m_K": {"a": 2.5, "b": 4.4, "c": 2.9}, "frequency_below_which_heat_is_carried_in_100_nm_grains_cm-1": {"50%": 114, "90%": 310}, "percent_of_heat_by_the_lowest_three_branches_in_100_nm_grains": 50, "lattice_thermal_diffusivity_mm2_per_s": 1.1, "isochoric_heat_capacity_MJ_per_m3_K": 3.36, "heat_carriers": {"median_free_path_nm": 7.2, "median_speed_km_per_s": 3.7, "median_lifetime_ps": 1.9, "percent_of_heat_capacity_that_carries_half_the_heat": 0.95}, "frequency_below_which_heat_is_carried_cm-1": {"50%": 94, "90%": 283}, "percent_of_heat_by_frequency_cm-1": {"0 to 50": 14, "50 to 100": 38, "100 to 150": 14, "150 to 200": 12, "200 to 250": 8, "250 to 300": 4, "300 to 350": 2, "350 to 400": 2, "over 400": 5}, "percent_of_heat_by_branch": {"1": 14, "2": 26, "3": 17, "4": 4, "5": 3, "6": 3, "7 to 60": 32}, "modes_that_carry_the_most_heat": [{"branch": 3, "at": "q = (0, 1/13, 0)", "equivalent_wavevectors": 2, "frequency_cm-1": 70, "speed_km_per_s": 8.4, "lifetime_ps": 7.0, "percent_of_heat": 3.8}, {"branch": 3, "at": "q = (0, 0, 1/5)", "equivalent_wavevectors": 2, "frequency_cm-1": 69, "speed_km_per_s": 8.3, "lifetime_ps": 6.9, "percent_of_heat": 3.4}, {"branch": 2, "at": "q = (0, 0, 1/5)", "equivalent_wavevectors": 2, "frequency_cm-1": 37, "speed_km_per_s": 4.8, "lifetime_ps": 20, "percent_of_heat": 3.3}, {"branch": 2, "at": "q = (1/5, 1/13, 0)", "equivalent_wavevectors": 4, "frequency_cm-1": 59, "speed_km_per_s": 5.0, "lifetime_ps": 8.7, "percent_of_heat": 2.7}, {"branch": 3, "at": "q = (1/5, 0, 0)", "equivalent_wavevectors": 2, "frequency_cm-1": 67, "speed_km_per_s": 7.9, "lifetime_ps": 5.8, "percent_of_heat": 2.6}, {"branch": 2, "at": "q = (0, 1/13, 1/5)", "equivalent_wavevectors": 4, "frequency_cm-1": 55, "speed_km_per_s": 4.7, "lifetime_ps": 7.5, "percent_of_heat": 2.1}, {"branch": 2, "at": "q = (1/5, 0, 0)", "equivalent_wavevectors": 2, "frequency_cm-1": 35, "speed_km_per_s": 4.2, "lifetime_ps": 16, "percent_of_heat": 2.1}, {"branch": 3, "at": "q = (0, 1/13, 1/5)", "equivalent_wavevectors": 4, "frequency_cm-1": 92, "speed_km_per_s": 7.2, "lifetime_ps": 2.4, "percent_of_heat": 1.6}], "heat_capacity_weighted_anharmonic_linewidth_percent_of_frequency": 4.0, "cubic_forces_at_classical_thermal_displacements_percent_of_harmonic": 18, "four_phonon_percent_of_heat_carrying_phonons_scattering": 8, "tunnelling_percent_of_conductivity": 26}, "ground_state": {"method": "r²SCAN", "program": "dft", "energy_above_hull_meV_per_atom": 42, "magnetic_order": "none"}, "notes_on_the_results": {"notes": ["The direction of the lowest principal value lies 12° from a.", "The conductivity would be 7% higher without four-phonon scattering, and unchanged in the relaxation-time approximation.", "Our own correction for the longest sound waves, which phono3py's mesh samples poorly, gives 11% of the conductivity.", "Tunnelling isn't calculated again for the mean values without four-phonon scattering, with one isotope of each element and in grains, but is held at 0.96 W/(m K).", "By the fitted force constants, the lowest optical mode at Γ is 94 cm⁻¹, moving the atoms mostly along b, with 47% of its kinetic energy on Sc (26% on Sc3 and 17% on Sc2), 35% on Y and 19% on O; and the lowest mode of the waves that double the cell, at q = (1/2, 0, 0), is 59 cm⁻¹, moving the atoms mostly along b, with 57% of its kinetic energy on Y, 22% on O and 21% on Sc (20% on Sc1).", "A separate calculation of its harmonic spectrum, by frozen waves, found no imaginary mode at its own wavevectors."]}, "run_times": {"this_property": ["Drawing of randomly displaced supercells: 2 s on 4 vCPUs (AMD EPYC).", "r²SCAN single point, 74 runs: from 9 s (80 atoms, 4 k-points) to 33 s (60 atoms, 2×2×2 k-mesh) on 16 vCPUs, summing to 19 min.", "r²SCAN DFPT permittivity and Born charges with their ground state (20 atoms, 48 k-points, further k-points of its own for the field's response): 3 s on one H100 GPU.", "phono3py and FourPhonon, phonon Boltzmann transport with three-phonon scattering and randomly sampled four-phonon processes, after a fit of force constants to given forces (20 atoms, 325 three-phonon q-points): 7.6 min on 16 vCPUs (AMD EPYC).", "Together these used 7.1 vCPU-hours and 3 s of an H100."]}}